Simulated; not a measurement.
{"formula": "Sb2Se3", "space_group": "Pnma", "property": "doping limits", "method": {"name": "r²SCAN+rVV10 supercells of the charged native defects, at one k-point, corrected for their size, and set against HSE06's band edges, with the energies of some that come near setting a limit from a larger supercell of 120 atoms", "program": "VASP 6.6.1, with our DFT code for the band edges and the permittivity, and pydefect 0.10.1 for the correction", "known_error": "Where two crystals' limits differed by 0.75 eV or more, the one with the lower value had reached the higher measured carrier density in 26 of 26 p-type pairs, mostly against three oxides, and 36 of 47 n-type ones, and in wide gaps the limits can be too hopeful by 0.7 eV or more."}, "notes": ["The limits are from vacancies of Sb and Se; interstitial Sb and Se; the antisites Se on Sb and Sb on Se. Net charges are in brackets, with any spin. With its electrons paired, each is taken at its usual charges. Unpaired electrons are tried where one of those states has a level for them. A listed state needn't be the defect's stable one anywhere in the gap, and at a high charge may include carriers that the host traps beside it. The supercell has 60 atoms, and its images lie 11.6 Å apart. There, at one mean-value k-point, away from Γ, VASP relaxed 45 defect structures with PBEsol, and then, with r²SCAN+rVV10, each defect's best at each charge that it held. A relaxation stops, often at its first step in the second functional, once it is predicted to gain under 4 meV more in the first or 8 meV in the second, and that gain is counted. One that runs out of steps may have up to 50 meV left. The size correction (after Kumagai and Oba) uses a static permittivity of 13 to 111 by axis.", "A limit is the Fermi level at which the first of these native defects costs nothing, and says nothing of whether a dopant dissolves or is shallow.", "The remaining notes are on the crystal's structure and ground state.", "Without spin–orbit coupling, a narrow gap in r²SCAN+rVV10 of a compound of Sb, Te, Hg or Tl can be too wide as well as too narrow."], "values": {"host_band_gap_eV": 1.41, "p_type_limit_above_valence_band_eV": 0.09, "n_type_limit_below_conduction_band_eV": 0.33, "growth_for_these_limits": "the best for each doping"}, "structure": {"cell": {"a": 12.011, "b": 3.989, "c": 11.603}, "sites": [["Sb", "4c", 0.0302, 0.25, 0.1709], ["Sb", "4c", 0.3552, 0.25, 0.9615], ["Se", "4c", 0.0531, 0.25, 0.6287], ["Se", "4c", 0.2104, 0.25, 0.306], ["Se", "4c", 0.3721, 0.25, 0.5542]], "relaxed_in": "r²SCAN+rVV10", "starting_structure": "a measured one from the Crystallography Open Database"}, "ground_state": {"method": "r²SCAN+rVV10", "program": "our DFT code", "energy_above_hull_meV_per_atom": 0, "magnetic_order": "none"}, "notes_on_the_results": {"notes": ["Aligned by the mean electrostatic potential, HSE06's valence-band top lies 0.17 eV below r²SCAN+rVV10's, and its conduction-band bottom 0.15 eV above r²SCAN+rVV10's, whose gap is 1.08 eV with the supercell's settings. These values leave out spin–orbit coupling, which narrows the ground state's gap by 0.08 eV. The chemical potentials are bounded by the crystal's competing phases, calculated in our DFT code with r²SCAN+rVV10 at 0 K. Any lower form of its own formula is ignored.", "With r²SCAN+rVV10, VASP also relaxed the defects that come within 0.2 eV of setting a limit in a larger supercell, of 120 atoms whose images lie 16.7 Å apart, and corrected them likewise. That changed their energies by +0.01 eV for the Se vacancy (2+), +0.70 eV for interstitial Sb (5+), +0.40 eV for interstitial Sb (4+, spin 1/2), +0.22 eV for interstitial Sb (3+) and +0.02 eV for the Sb vacancy (3−). The results include those changes, while the structures and the other defects' energies are the first cell's. The first cell alone gave a p-type limit of 0.10 eV and an n-type limit of 0.34 eV. In our tests, doubling the cell once more moved such defects' pinning levels by 0.03 eV on average, either way, and by 0.16 at most.", "p-type limit: 0.09 eV, counted from the valence-band top into the gap. With the Fermi level there, the Se vacancy (2+) costs nothing. By HSE06's edges that is too near the edge to tell whether p-type doping is hindered. This is in the growth that favours p-type doping most, with chemical potentials, counted from the elements at 0 K, of −0.71 eV for Sb and −0.01 eV for Se, in equilibrium with solid SbSe₂ (structure by analogy). The limit depends on how stable solid SbSe₂ really is, for which only a predicted structure was used.", "In that growth, with the Fermi level at the valence-band top, the formation energies, in the order in which the donors would pin it, are −0.19 eV for the Se vacancy (2+), 0.35 eV for interstitial Sb (5+), 0.28 eV for interstitial Sb (4+, spin 1/2), 0.22 eV for interstitial Sb (3+), 0.31 eV for Se on Sb (+) and 1.46 eV for interstitial Sb (2+, spin 1/2). Where a defect costs more at a greater charge, by these energies it never takes that charge with the Fermi level in the gap. Around the Se vacancy (2+), its 3 nearest Sb (at first 2.67 to 2.80 Å away) move by 0.2 to 0.6 Å outwards.", "n-type limit: 0.33 eV, counted from the conduction-band bottom into the gap. With the Fermi level there, the Sb vacancy (3−) costs nothing. This is in the growth that favours n-type doping most, with chemical potentials, counted from the elements at 0 K, of 0.00 eV for Sb and −0.48 eV for Se, in equilibrium with elemental Sb.", "In that growth, with the Fermi level at the conduction-band bottom, the formation energies, in the order in which the acceptors would pin it, are −1.00 eV for the Sb vacancy (3−), 0.05 eV for Sb on Se (−), 0.30 eV for the Se vacancy (2−), 0.34 eV for the Sb vacancy (2−, spin 1/2), 0.85 eV for interstitial Se (2−), 0.85 eV for the Se vacancy (−, spin 1/2) and 1.60 eV for interstitial Se (−, spin 1/2). Around the Sb vacancy (3−), its 6 nearest Se (at first 2.67 to 3.23 Å away) move by up to 0.4 Å outwards and 0.2 Å inwards.", "A hole or an electron in a wide orbital that is made of a band's own states is taken to move with that band's edge from r²SCAN to HSE06. The formation energies above include that change, which is 0.35 eV for interstitial Sb (5+), 0.17 eV for interstitial Sb (4+, spin 1/2), 0.15 eV for interstitial Sb (2+, spin 1/2) and 0.17 eV for the Sb vacancy (2−, spin 1/2)."]}, "run_times": {"this_property": ["Our DFT code, r²SCAN single point (20 atoms, 20 k-points): 16 s on 4 vCPUs (AMD EPYC).", "Our DFT code, r²SCAN single point (20 atoms, 84 k-points): 13 s on 16 vCPUs (AMD EPYC).", "Our DFT code, r²SCAN single point with band energies, 3 runs (20 atoms, 20 k-points): from 10 s (bands at 41 k-points) to 18 s (bands at 59 k-points) on 16 vCPUs (AMD EPYC), summing to 44 s.", "Our DFT code, r²SCAN single point with band energies (20 atoms, 32 k-points, bands at 4 k-points): 24 s on 4 vCPUs (AMD EPYC).", "Our DFT code, HSE06 single point with band energies (20 atoms, 32 k-points, bands at 4 k-points): 4.3 min on 32 vCPUs (AMD EPYC).", "Our DFT code, r²SCAN DFPT Γ-point phonons, permittivity and Born charges with their ground state (20 atoms, 40 k-points, 240-point k-mesh for the density and further k-points of its own for the field's response): 8.1 min on 16 vCPUs (AMD EPYC).", "Our DFT code, r²SCAN DFPT Γ-point phonons with their ground state (20 atoms, 162 k-points): 3.9 min on 16 vCPUs (AMD EPYC).", "pydefect, finite-size charge corrections, 63 runs: 2 to 4 s each on 4 vCPUs (AMD EPYC), summing to 3.0 min.", "Its runs, timed or not, include those on the perfect crystal, and any on an element, but not those behind its hull of competing phases."]}}